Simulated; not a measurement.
{"formula": "MgGa2GeN4", "space_group": "I-42m", "property": "point defect", "of": {"defect": "Li on Mg's site"}, "method": {"name": "HSE06 supercell at one k-point, with the atoms held where r²SCAN left them after a search in PBEsol, and corrected for its size", "program": "VASP 6.6.1, with our DFT code for the band gap and the permittivities, and pydefect 0.10.1 for the correction", "known_error": "Only two deep acceptors' levels were checked, which were 0.06 and 0.13 eV deeper than measured; it binds localised holes less deeply than our study in r²SCAN, by up to 2 eV in the widest gaps."}, "notes": ["Charges from +1 to −1 were calculated, in a supercell of 80 atoms whose images lie 9.9 Å apart. There, at one mean-value k-point, away from Γ, VASP relaxed ten defect structures with PBEsol, and then, with r²SCAN, the best at each charge that the defect held. A relaxation stops, often at its first step in the second functional, once it is predicted to gain under 4 meV more in the first or 8 meV in the second, and that gain is counted. One that runs out of steps may have up to 50 meV left. The size correction (after Kumagai and Oba) uses a static permittivity of 9.1 to 9.7 by axis.", "Only the nearest neighbours are listed, so longer bonds may be left out.", "The remaining notes are on the crystal's structure and ground state.", "The gap in r²SCAN is typically 20 to 30% too narrow, by our tests."], "caution": "Some of these results are doubtful; see the notes after them.", "structure": {"cell": {"a": 4.574, "c": 8.815}, "sites": [["Mg", "2a", 0, 0, 0], ["Ga", "4d", 0, 0.5, 0.25], ["Ge", "2b", 0, 0, 0.5], ["N", "8i", 0.2319, 0.2319, 0.3742]], "relaxed_in": "r²SCAN", "starting_structure": "a calculated one from the Alexandria database"}, "values": {"host_band_gap_eV": 3.43, "stable_charges": [0, -1], "further_charges_may_be_stable": true, "transition_levels": [{"charges": "0/-1", "above_valence_band_eV": 0.72, "below_conduction_band_eV": 2.71}]}, "ground_state": {"method": "r²SCAN", "program": "our DFT code", "energy_above_hull_meV_per_atom": 24, "magnetic_order": "none"}, "notes_on_the_results": {"notes": ["VASP then ran HSE06 on two of the defect's structures and on the perfect cell, with the atoms held. Those are the states that were stable in r²SCAN or might become so, and the hybrid hasn't tested any other charge. The valence-band top is the perfect cell's highest level, moved by r²SCAN's step from its k-point to the true top, and the gap of 3.4 eV is HSE06's by our DFT code.", "As the Fermi level rises through the gap, the defect's charge goes from 0 to −1. (0/−1) lies 0.72 eV above the valence-band top and 2.71 eV below the conduction-band bottom. No positive state was found to be stable in the gap (but no starting structure put a second hole into the first one's distortion).", "Counting from the valence-band top, the study from r²SCAN's energies, in the same gap, has (0/−1) at 0.90 eV. That study's energy at a charge of 0 isn't plain r²SCAN's, whose self-interaction tends to spread a carrier. The trapped hole's energy is taken from its orbital, as calculated in the same structure without that carrier.", "At a charge of −1, it has 4 N at 2.02 to 2.05 Å, where Mg had 4 N at 2.06 Å. At a charge of 0, with one unpaired electron and 66% of the atoms' spin on one N, it has 4 N at 1.98 to 2.37 Å, where Mg had 4 N at 2.06 Å.", "With self-interaction taken out, the study in r²SCAN traps a hole 0.90 eV from the valence-band top, at a charge of 0. Methods can differ by half an eV or more on such a carrier, even on one structure.", "HSE06 often makes so wide a gap too narrow, by a few tenths of an eV or, in the widest, by over 2 eV, so levels may lie further from one edge or both than is given, and one just inside the true gap may be missed."]}, "run_times": {"this_property": ["Our DFT code, r²SCAN single point (8 atoms, 5×5×5 k-mesh): 6 s on 4 vCPUs (AMD EPYC).", "Our DFT code, HSE06 single point with band energies (8 atoms, 5×5×5 k-mesh, bands at 1 k-point): 22 s on 16 vCPUs (AMD EPYC).", "Our DFT code, r²SCAN single point with band energies (8 atoms, 245 k-points, bands at 4 k-points): 7 s on 4 vCPUs (AMD EPYC).", "Our DFT code, r²SCAN DFPT Γ-point phonons, permittivity and Born charges with their ground state (8 atoms, 147 k-points, further k-points of its own for the field's response): 18 s on 16 vCPUs (AMD EPYC).", "pydefect, finite-size charge corrections, 13 runs: 2 to 3 s each on 4 vCPUs (AMD EPYC), summing to 37 s.", "Its runs, timed or not, include those on the perfect crystal, and the semilocal search for the defect's structures."]}}